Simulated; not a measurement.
{"formula": "NaLiUS3", "space_group": "P2_1/m", "property": "refractive index and optical absorption", "method": {"name": "r²SCAN by independent particles, moved to HSE06's gap, without excitons, local fields, phonons or spin–orbit coupling", "program": "dft", "known_error": "We have no test on magnets, and in our tests on 54 other crystals with direct gaps over 1.2 eV, it missed the refractive index measured below the gap by 3% on average."}, "notes": ["Spin–orbit coupling, which is left out, splits a partly filled f shell, and may change the gap and this spectrum markedly.", "The onsets share the error of HSE06's gap. We have no test on such magnets, and in our tests on four magnetic dioxides of actinides HSE06 missed the measured gap by 0.3 eV on average.", "The remaining notes are on the crystal's structure and ground state.", "A partly filled 5f shell has several states in r²SCAN, and a calculation can end in one that is up to 0.1 eV per atom above the lowest, with another gap and another ranking of the magnetic orders.", "The ground state's moments on uranium are the spins alone, without the orbital moments that spin–orbit coupling brings. The real moments on uranium, and their order, may be quite different, or they may vanish.", "r²SCAN puts the filled 5f levels of uranium too high and the empty ones too low, so the real gap may be much wider than r²SCAN's.", "With spin–orbit coupling a gap in r²SCAN is usually too narrow, so it needn't be nearer the real one than the gap without.", "r²SCAN can choose the wrong magnetic order, or give one to a crystal that really has none."], "caution": "Some of these results are doubtful; see the notes after them.", "values": {"refractive_index_at_long_wavelengths": 2.22, "electronic_permittivity": 4.93, "refractive_index_at_589_nm": 2.35, "refractive_index_at_589_nm_by_polarisation": {"at 29° from a": 2.15, "at 31° from c": 2.36, "along b": 2.52}, "birefringence_at_long_wavelengths": 0.243, "birefringence_at_589_nm": 0.369, "abbe_number": null, "onset_of_direct_absorption_at_1_per_μm_eV": 2.57, "onset_above_band_gap_eV": 0.1, "onset_of_direct_absorption_at_10_per_μm_eV": 2.94, "direct_absorption_at_589_nm_per_μm": 0, "efficiency_of_an_ideal_solar_cell_0.5_μm_thick_by_direct_absorption_percent": 10.4}, "structure": {"cell": {"a": 6.872, "b": 4.072, "c": 9.473, "beta": 92.76}, "sites": [["Na", "2e", 0.089, 0.25, 0.1782], ["Li", "2e", 0.7951, 0.25, 0.4759], ["U", "2e", 0.4051, 0.25, 0.814], ["S", "2e", 0.0829, 0.25, 0.6611], ["S", "2e", 0.4507, 0.25, 0.3309], ["S", "2e", 0.7252, 0.25, 0.0074]], "relaxed_in": "r²SCAN", "starting_structure": "a calculated one from the Alexandria database"}, "ground_state": {"method": "r²SCAN", "program": "dft", "energy_above_hull_meV_per_atom": 38, "magnetic_order": "antiferromagnetic"}, "notes_on_the_results": {"notes": ["Every transition is moved up by 1.87 eV, which makes the least direct gap 2.57 eV, as in HSE06. The band gap in HSE06 is 2.48 eV, and without phonons nothing is absorbed between the two.", "The transition across r²SCAN's least direct gap is weak: its Kane energy 2|p|²/m is 0.02 eV, as a mean over polarisations. No transition at that point up to 3.0 eV higher has a mean Kane energy of 1 eV.", "Some polarisation reaches 1 per μm at 2.57 eV, and at 2.93 eV all of them do, a spread of 0.36 eV. The first polarisation lies along b and the last perpendicular to the bc plane, 90° apart.", "Up to 10 eV, the mean ε₂, smoothed by 0.1 eV, has peaks of 1.5 at 3.0 eV, 1.9 at 3.6 eV and 5.3 at 6.6 eV.", "The mean index rises by 0.2466 from 656 to 486 nm, for an Abbe number of 5.5, which doesn't count, since the crystal absorbs at or near those wavelengths.", "Sunlight (AM1.5G) offers 6.5 mA/cm² above the band gap of 2.48 eV, of which a film 500 nm thick on a mirror, with no reflection at its front, absorbs 5.2 by direct transitions. With only the radiative loss of a perfect absorber with that gap, a film's efficiency would be 10.4%. That is as uncertain as the absorption near the edge.", "The shift exceeds the gap that it corrects, so the strength of the absorption near the edge is uncertain. Where that absorption is strong, the index is uncertain too, even at long wavelengths. In a magnet one shift for all transitions is crude, and those within an ion's own shell, which colour many such crystals, are missing. With uranium, spin–orbit coupling could lower the edge by anything from almost nothing to about 1.2 eV, and no value from this spectrum is corrected for that. If p, d or f levels of uranium form a band edge, spin–orbit coupling mixes them, which can brighten a weak or forbidden transition, though not one that parity forbids, and can shrink the spread between polarisations. r²SCAN misplaces the f levels of uranium, so the transitions from or to them are unreliable.", "The remaining notes are on the crystal's structure and ground state.", "The crystal's relaxation moved far from the starting structure."]}, "run_times": {"this_property": ["HSE06 single point with band energies, 2 runs (24 atoms, 15 k-points, bands at 8 k-points, spin-polarised): 27 to 48 min each on 16 vCPUs (Intel Xeon).", "PBEsol+U single point, 2 runs (24 atoms, 8 k-points, spin-polarised): 31 s to 4.6 min each on 4 vCPUs (Intel Xeon).", "PBEsol+U search for the lowest filling of the orbitals (24 atoms, 8 k-points, spin-polarised, light settings): 8.7 min on 4 vCPUs (Intel Xeon).", "r²SCAN single point with independent-particle optics, 2 runs (24 atoms, 72 k-points, spin-polarised): 5.3 min (1 k-point for the optics, 83 empty bands) and 61 min (147 empty bands, k·p interpolation between the k-points) on 16 vCPUs (Intel Xeon).", "Together these used 38 vCPU-hours."]}}